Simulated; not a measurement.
{"formula": "Sm(HSeO3)(SeO3)·2H2O", "space_group": "P2_12_12_1", "property": "electric field gradients and quadrupole couplings", "method": {"name": "r²SCAN+rVV10", "program": "our DFT code", "known_error": "In our tests on 74 crystals, 83 quadrupole couplings of various elements lay typically 10% from the measured ones, and within 25% four times in five, though small ones can be far off."}, "notes": ["The gradients are for atoms at rest. Vzz is the tensor's principal value of largest size. A coupling is the size of eQVzz/h, for the isotope's tabulated quadrupole moment Q (Stone, IAEA, INDC(NDS)-0833, 2021). A site's number counts its element's sites in the structure's order.", "Our tests had no ²H. Where water or a CH₃, NH₃ or NH₄ group turns, a measured coupling is an average, and can be far smaller.", "Any hyperfine field from the 4f moments of Sm is left out.", "The remaining notes are on the crystal's structure and ground state.", "Sm is calculated as trivalent, with its 4f electrons held in the core, so their moment and levels are left out. Its PAW file is pslibrary's, regenerated with an added f projector that was set by agreement with VASP.", "Sm's empty 4f level may really lie below the conduction band, and narrow the gap.", "The gap in r²SCAN+rVV10 is usually too narrow, unless a real 4f level lies inside it."], "caution": "Some of these results are doubtful; see the notes after them.", "structure": {"cell": {"a": 6.717, "b": 6.994, "c": 16.064}, "sites": [["Sm", "4a", 0.124, 0.1638, 0.2184], ["H", "4a", -0.0469, 0.7153, 0.6111], ["H", "4a", -0.0116, 0.9023, 0.9508], ["H", "4a", 0.0507, 0.473, 0.0869], ["H", "4a", 0.1106, 0.2857, 0.0357], ["H", "4a", 0.2159, 0.0782, 0.9136], ["Se", "4a", 0.1362, 0.368, 0.4237], ["Se", "4a", 0.1562, 0.3262, 0.7254], ["O", "4a", 0.0282, 0.8416, 0.7034], ["O", "4a", 0.077, 0.9704, 0.1052], ["O", "4a", 0.057, 0.2825, 0.5225], ["O", "4a", 0.1321, 0.1568, 0.3718], ["O", "4a", 0.0973, 0.1396, 0.9358], ["O", "4a", 0.1286, 0.355, 0.0882], ["O", "4a", 0.1923, 0.8434, 0.2687], ["O", "4a", 0.1918, 0.4883, 0.254]], "relaxed_in": "r²SCAN+rVV10", "starting_structure": "a calculated one from the Materials Project"}, "values": {"sites": {"Sm": {"Vzz_1e21_V_per_m2": null}, "H1": {"Vzz_1e21_V_per_m2": 3.45, "asymmetry": 0.12, "isotope": "2H", "quadrupole_coupling_size_MHz": 0.239, "highest_NQR_line_MHz": 0.186}, "H2": {"Vzz_1e21_V_per_m2": 3.21, "asymmetry": 0.16, "isotope": "2H", "quadrupole_coupling_size_MHz": 0.222, "highest_NQR_line_MHz": 0.175}, "H3": {"Vzz_1e21_V_per_m2": 3.62, "asymmetry": 0.12, "isotope": "2H", "quadrupole_coupling_size_MHz": 0.25, "highest_NQR_line_MHz": 0.195}, "H4": {"Vzz_1e21_V_per_m2": 3.49, "asymmetry": 0.12, "isotope": "2H", "quadrupole_coupling_size_MHz": 0.241, "highest_NQR_line_MHz": 0.188}, "H5": {"Vzz_1e21_V_per_m2": 3.89, "asymmetry": 0.1, "isotope": "2H", "quadrupole_coupling_size_MHz": 0.269, "highest_NQR_line_MHz": 0.208}, "Se1": {"Vzz_1e21_V_per_m2": -36.3, "asymmetry": 0.24}, "Se2": {"Vzz_1e21_V_per_m2": -35.4, "asymmetry": 0.1}, "O1": {"Vzz_1e21_V_per_m2": 13.1, "asymmetry": 0.12, "Vzz_axis": "towards a neighbouring Se", "isotope": "17O", "quadrupole_coupling_size_MHz": 8.11, "highest_NQR_line_MHz": 2.43}, "O2": {"Vzz_1e21_V_per_m2": 13.9, "asymmetry": 0.12, "Vzz_axis": "towards a neighbouring Se", "isotope": "17O", "quadrupole_coupling_size_MHz": 8.62, "highest_NQR_line_MHz": 2.58}, "O3": {"Vzz_1e21_V_per_m2": -14.9, "asymmetry": 0.71, "Vzz_axis": "at 88° to the line to its nearest atom, an H", "isotope": "17O", "quadrupole_coupling_size_MHz": 9.21, "highest_NQR_line_MHz": 2.55}, "O4": {"Vzz_1e21_V_per_m2": 13.6, "asymmetry": 0.2, "Vzz_axis": "towards a neighbouring Se", "isotope": "17O", "quadrupole_coupling_size_MHz": 8.45, "highest_NQR_line_MHz": 2.51}, "O5": {"Vzz_1e21_V_per_m2": -12.5, "asymmetry": 0.95, "Vzz_axis": "at 90° to the line to its nearest atom, an H", "isotope": "17O", "quadrupole_coupling_size_MHz": 7.72, "highest_NQR_line_MHz": 2.06}, "O6": {"Vzz_1e21_V_per_m2": -13.7, "asymmetry": 0.79, "Vzz_axis": "at 87° to the line to its nearest atom, an H", "isotope": "17O", "quadrupole_coupling_size_MHz": 8.5, "highest_NQR_line_MHz": 2.32}, "O7": {"Vzz_1e21_V_per_m2": 13.7, "asymmetry": 0.13, "Vzz_axis": "towards a neighbouring Se", "isotope": "17O", "quadrupole_coupling_size_MHz": 8.51, "highest_NQR_line_MHz": 2.54}, "O8": {"Vzz_1e21_V_per_m2": 13.5, "asymmetry": 0.15, "Vzz_axis": "towards a neighbouring Se", "isotope": "17O", "quadrupole_coupling_size_MHz": 8.36, "highest_NQR_line_MHz": 2.5}}}, "ground_state": {"method": "r²SCAN+rVV10", "program": "our DFT code", "energy_above_hull_meV_per_atom": 6, "magnetic_order_without_4f_moments": "none"}, "notes_on_the_results": {"notes": ["In 10²¹ V/m², Vzz comes out as −9.3 (asymmetry 0.28) at Sm. That isn't given as a value, since the 4f electrons are frozen as a round shell, which leaves out their own gradient.", "By Löwdin's projections, O2's p orbital along the axis of Vzz holds 1.40 electrons, and the two across it 1.78 each on average; O3's p orbital along the axis of Vzz holds 1.91 electrons, and the two across it 1.52 each on average; O7's p orbital along the axis of Vzz holds 1.40 electrons, and the two across it 1.78 each on average. These counts move charge from anions to cations, so they compare only between sites with like neighbours, and to about 0.03 electron. In our tests such counts followed large changes of a gradient, but not always those of about 10%.", "Where the asymmetry is near 1, Vzz's sign and axis say little.", "The remaining notes are on the crystal's structure and ground state.", "The crystal's relaxation moved far from the starting structure.", "Started from a learned potential's guess instead, DFT relaxes the crystal into another form, with space group P2_12_12_1 and 11.63 Å³ per atom, which is 16 meV per atom lower, and which the energy above the hull doesn't count."]}, "run_times": {"this_property": ["Our DFT code, r²SCAN+rVV10 single point with electric field gradients (64 atoms, 60 k-points): 59 s on 16 vCPUs (AMD EPYC).", "Our DFT code, r²SCAN+rVV10 single point (64 atoms, 60 k-points): 85 s on 16 vCPUs (AMD EPYC).", "Together these used 38 vCPU-minutes."]}}